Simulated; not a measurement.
{"material": "amorphous Ba₀.₇B₀.₃O₁.₁₅ on Si", "family": "amorphous insulators on silicon, germanium and other cubic channels", "design": {"channel": "Si", "host": "Ba", "guest": "B", "share": 0.3, "nitrogen": 0}, "what": "one periodic stack of amorphous Ba₀.₇B₀.₃O₁.₁₅ and Si(001), with two interfaces", "formula": "Ba37B16O77Si88", "method": "A stack is periodic, with two abrupt interfaces on Si(001), and has no native oxide, interlayer, hydrogen or fixed charge. The insulator has just enough extra anions to take the electrons of the faces' cut bonds. The insulator was melted and quenched between the faces by the learned potential PET-MAD, with every mass set to 25 u, under restraints that keep the channel whole, its back bonds free of anions, the anions apart and the film unpolarised. Then r²SCAN relaxed it for up to about eight steps at one k-point, with the channel's inner planes held, and lined up the two sides by the potentials at their atoms. The insulator's edges are medians over 6 cells of the glass alone, which PET-MAD quenched and r²SCAN relaxed. They are from PBE0 with 1/ε∞ of exact exchange, in one snapshot of PET-MAD's zero-point and 300 K vibrations. The channel's edges are HSE06's at r²SCAN's lattice, with the valence edge raised as spin–orbit coupling raises r²SCAN's. The code is our DFT code, but for the channel's lattice and spin–orbit shift and the glass's ε∞, which are VASP's.", "check_against_measurements": {"summary": "This method failed its check, against internal photoemission from one group on 12 channels and photoemission from seven groups on silicon. Between channels, a change in the insulator's conduction edge over the channel's valence edge was 0.68 eV off (root mean square), where 0.5 was allowed and predicting no change gives 0.70. A change of insulator was 0.69 eV off for electrons, against 0.64, and 0.87 for holes, against 0.92. Without silica, both were about twice as far off as predicting no change. Against internal photoemission, the conduction edges of insulators other than silica lay 0.5 eV too low on silicon, on average, and 0.5 eV too high on germanium. Barriers for holes were 0.7 eV too high on average, and Al₂O₃'s and HfO₂'s on silicon 0.9 to 2.3 eV too high. Nine of the alloy channels weren't compared, SiGe among them. The channel's gap, which the barrier for electrons subtracts, is unchecked, as are the density, the permittivity and the bonds.", "properties": {}}, "caveats": ["The potential feels no long-range field, and it sets where the ions near the interface end up, and so the interface's dipole. Melting eight pairs again in r²SCAN moved their mean barriers by up to 0.7 eV, and the standard errors leave that out.", "A stack has a gap if r²SCAN gives it over 0.3 eV at its one k-point. The others are averaged in, and the mean is unsound if they are the majority.", "By our own rule, a cell is partly crystallised if its cations' strongest Bragg peak is over half a perfect crystal's. Glassy ones have 0.15 to 0.4 of it, and some lie between.", "The hybrid's gaps of these glasses can miss those of real films by about 2 eV either way. Silica's is 9.9 eV against a measured 8.9 (Afanas'ev and Stesmans, 2000)."], "this_stack": {"electron_barrier_ev": 1.265, "hole_barrier_ev": 2.689, "r2scan_gap_at_one_k_point_ev": 1.125}, "mean_of_all_stacks": {"electron_barrier_ev": 1.39, "hole_barrier_ev": 2.564, "percent_with_a_gap": 90.0}, "partly_crystallised": false, "strongest_bragg_peak_of_the_cations": 0.155, "mean_atom_of_the_channel_faces": {"bonds_to_insulator_anions": 2.0, "bonds_to_insulator_cations": 0.0, "bonds_along_the_face": 0.0, "share_with_under_four_bonds": 0.0}, "largest_force_left_ev_angstrom": 0.225, "quench_ps": 14.1, "structure_from_learned_potential": {"lattice_angstrom": [[10.88, 0.0, 0.0], [0.0, 10.88, 0.0], [0.0, 0.0, 37.405]], "sites_fractional": [["Si", 0.012, 0.0213, 0.3669], ["Si", 0.2254, 0.2253, 0.3668], ["Si", 0.9718, 0.4786, 0.3645], ["Si", 0.269, 0.7677, 0.3637], ["Si", 0.479, 0.9775, 0.3655], ["Si", 0.7691, 0.2617, 0.3658], ["Si", 0.5146, 0.5175, 0.3611], ["Si", 0.7255, 0.7293, 0.3639], ["Si", 0.1228, 0.3729, 0.3298], ["Si", 0.3706, 0.1221, 0.3296], ["Si", 0.121, 0.877, 0.3298], ["Si", 0.3726, 0.6263, 0.3258], ["Si", 0.6244, 0.3684, 0.3285], ["Si", 0.8745, 0.1234, 0.3281], ["Si", 0.6226, 0.8753, 0.3279], ["Si", 0.8716, 0.6242, 0.328], ["Si", 0.9993, 0.2499, 0.2915], ["Si", 0.2477, 0.9985, 0.2917], ["Si", 0.9996, 0.7499, 0.2922], ["Si", 0.2463, 0.4972, 0.2917], ["Si", 0.4968, 0.2463, 0.2921], ["Si", 0.7491, 0.9995, 0.2917], ["Si", 0.5, 0.7509, 0.2903], ["Si", 0.7478, 0.4974, 0.2912], ["Si", 0.125, 0.125, 0.2545], ["Si", 0.375, 0.375, 0.2545], ["Si", 0.125, 0.625, 0.2545], ["Si", 0.375, 0.875, 0.2545], ["Si", 0.625, 0.125, 0.2545], ["Si", 0.875, 0.375, 0.2545], ["Si", 0.625, 0.625, 0.2545], ["Si", 0.875, 0.875, 0.2545], ["Si", 0.0, 0.0, 0.2181], ["Si", 0.25, 0.25, 0.2181], ["Si", 0.0, 0.5, 0.2181], ["Si", 0.25, 0.75, 0.2181], ["Si", 0.5, 0.0, 0.2181], ["Si", 0.75, 0.25, 0.2181], ["Si", 0.5, 0.5, 0.2181], ["Si", 0.75, 0.75, 0.2181], ["Si", 0.125, 0.375, 0.1818], ["Si", 0.375, 0.125, 0.1818], ["Si", 0.125, 0.875, 0.1818], ["Si", 0.375, 0.625, 0.1818], ["Si", 0.625, 0.375, 0.1818], ["Si", 0.875, 0.125, 0.1818], ["Si", 0.625, 0.875, 0.1818], ["Si", 0.875, 0.625, 0.1818], ["Si", 0.0, 0.25, 0.1454], ["Si", 0.25, 0.0, 0.1454], ["Si", 0.0, 0.75, 0.1454], ["Si", 0.25, 0.5, 0.1454], ["Si", 0.5, 0.25, 0.1454], ["Si", 0.75, 0.0, 0.1454], ["Si", 0.5, 0.75, 0.1454], ["Si", 0.75, 0.5, 0.1454], ["Si", 0.125, 0.125, 0.1091], ["Si", 0.375, 0.375, 0.1091], ["Si", 0.125, 0.625, 0.1091], ["Si", 0.375, 0.875, 0.1091], ["Si", 0.625, 0.125, 0.1091], ["Si", 0.875, 0.375, 0.1091], ["Si", 0.625, 0.625, 0.1091], ["Si", 0.875, 0.875, 0.1091], ["Si", 0.0069, 0.9936, 0.0752], ["Si", 0.2474, 0.2519, 0.0722], ["Si", 0.9976, 0.5036, 0.0718], ["Si", 0.2496, 0.7504, 0.0713], ["Si", 0.498, 0.0018, 0.0711], ["Si", 0.7462, 0.2538, 0.0733], ["Si", 0.4998, 0.5002, 0.0719], ["Si", 0.7446, 0.7562, 0.0723], ["Si", 0.1207, 0.3778, 0.0349], ["Si", 0.3711, 0.1263, 0.035], ["Si", 0.1234, 0.8758, 0.0349], ["Si", 0.3749, 0.6268, 0.0343], ["Si", 0.6234, 0.3731, 0.0347], ["Si", 0.8798, 0.1223, 0.0438], ["Si", 0.6246, 0.8833, 0.0329], ["Si", 0.8712, 0.6327, 0.0365], ["Si", 0.0084, 0.2223, 0.0046], ["Si", 0.2255, 0.0238, 0.9986], ["Si", 0.9696, 0.7784, 0.9995], ["Si", 0.2673, 0.4786, 0.9984], ["Si", 0.4781, 0.2646, 0.9974], ["Si", 0.7802, 0.9988, 0.0034], ["Si", 0.5239, 0.7321, 0.9979], ["Si", 0.7342, 0.5211, 0.0007], ["O", 0.013, 0.7252, 0.962], ["O", 0.3709, 0.6594, 0.6513], ["Ba", 0.5805, 0.5839, 0.7529], ["Ba", 0.5264, 0.7813, 0.6065], ["Ba", 0.3385, 0.0718, 0.5636], ["B", 0.4163, 0.6057, 0.6821], ["Ba", 0.0386, 0.3758, 0.7554], ["O", 0.2672, 0.9808, 0.9598], ["O", 0.236, 0.9302, 0.7815], ["Ba", 0.6639, 0.5905, 0.5197], ["Ba", 0.41, 0.3444, 0.8327], ["B", 0.5157, 0.8165, 0.923], ["O", 0.8823, 0.6028, 0.4802], ["B", 0.8619, 0.2802, 0.6227], ["O", 0.2114, 0.2952, 0.5663], ["O", 0.3803, 0.8655, 0.3751], ["O", 0.5469, 0.9168, 0.5435], ["Ba", 0.7149, 0.1018, 0.5637], ["B", 0.8198, 0.8361, 0.622], ["O", 0.5543, 0.2612, 0.5382], ["O", 0.4759, 0.7444, 0.7904], ["O", 0.5301, 0.541, 0.6793], ["O", 0.0046, 0.6572, 0.7542], ["O", 0.6212, 0.0362, 0.8089], ["O", 0.7614, 0.9495, 0.8515], ["Ba", 0.1682, 0.2666, 0.6341], ["O", 0.7259, 0.9203, 0.6249], ["O", 0.1713, 0.3875, 0.8133], ["O", 0.0631, 0.6899, 0.8901], ["O", 0.3768, 0.3777, 0.9889], ["O", 0.9074, 0.1868, 0.6013], ["O", 0.3605, 0.6052, 0.7152], ["Ba", 0.605, 0.7553, 0.8466], ["O", 0.8636, 0.6375, 0.5644], ["B", 0.893, 0.605, 0.7549], ["B", 0.7832, 0.626, 0.5915], ["O", 0.1216, 0.1337, 0.9907], ["O", 0.9886, 0.1359, 0.7274], ["Ba", 0.199, 0.8576, 0.6346], ["Ba", 0.4717, 0.4582, 0.6123], ["O", 0.7771, 0.4744, 0.9621], ["O", 0.2258, 0.7118, 0.4015], ["Ba", 0.8781, 0.056, 0.6648], ["Ba", 0.2696, 0.9573, 0.8505], ["O", 0.7669, 0.2985, 0.5207], ["B", 0.7399, 0.0194, 0.8215], ["O", 0.621, 0.6193, 0.9903], ["O", 0.9532, 0.9749, 0.4038], ["O", 0.0862, 0.0581, 0.8798], ["Ba", 0.6924, 0.2232, 0.7657], ["Ba", 0.7384, 0.9831, 0.4354], ["B", 0.6225, 0.891, 0.5142], ["O", 0.0525, 0.4673, 0.4907], ["O", 0.7529, 0.2609, 0.6415], ["O", 0.6311, 0.8533, 0.9187], ["O", 0.3944, 0.2806, 0.6469], ["Ba", 0.2375, 0.7541, 0.9387], ["O", 0.8366, 0.1642, 0.9145], ["O", 0.0783, 0.6892, 0.4954], ["Ba", 0.9917, 0.508, 0.9317], ["Ba", 0.4875, 0.7135, 0.4302], ["Ba", 0.3314, 0.7539, 0.5187], ["O", 0.7398, 0.5303, 0.8398], ["O", 0.4271, 0.8182, 0.8969], ["Ba", 0.218, 0.1927, 0.9177], ["O", 0.5221, 0.2283, 0.958], ["O", 0.7609, 0.776, 0.4034], ["O", 0.8381, 0.078, 0.8046], ["Ba", 0.7673, 0.4983, 0.6647], ["O", 0.9315, 0.3854, 0.6268], ["B", 0.0054, 0.5866, 0.4899], ["O", 0.8405, 0.535, 0.7286], ["Ba", 0.2276, 0.4914, 0.4296], ["Ba", 0.9814, 0.8337, 0.5456], ["B", 0.6542, 0.4537, 0.8585], ["O", 0.94, 0.8661, 0.6207], ["O", 0.3817, 0.1572, 0.8725], ["O", 0.856, 0.3952, 0.801], ["O", 0.4394, 0.5987, 0.5556], ["O", 0.0069, 0.5279, 0.4038], ["O", 0.1188, 0.1232, 0.3755], ["Ba", 0.0087, 0.924, 0.7794], ["Ba", 0.3589, 0.4156, 0.5208], ["O", 0.3933, 0.9688, 0.62], ["Ba", 0.2438, 0.6887, 0.7772], ["O", 0.1919, 0.8877, 0.5654], ["O", 0.1682, 0.2503, 0.7101], ["O", 0.0863, 0.7917, 0.8341], ["O", 0.874, 0.8914, 0.9886], ["B", 0.0911, 0.1499, 0.7056], ["O", 0.0952, 0.4007, 0.874], ["O", 0.5182, 0.3759, 0.7741], ["O", 0.5307, 0.0225, 0.4037], ["O", 0.1068, 0.0737, 0.6757], ["O", 0.7288, 0.2174, 0.4055], ["O", 0.6022, 0.3703, 0.4837], ["O", 0.5492, 0.5166, 0.8682], ["O", 0.7622, 0.0919, 0.9692], ["B", 0.641, 0.3075, 0.5143], ["O", 0.7387, 0.9449, 0.5111], ["O", 0.5414, 0.1323, 0.7194], ["O", 0.6191, 0.6232, 0.3717], ["O", 0.8687, 0.3722, 0.3751], ["O", 0.3732, 0.5861, 0.4737], ["O", 0.4601, 0.4791, 0.3994], ["O", 0.7813, 0.7099, 0.6213], ["B", 0.0924, 0.6897, 0.8548], ["Ba", 0.5943, 0.095, 0.8993], ["Ba", 0.3942, 0.3291, 0.7149], ["Ba", 0.5576, 0.4547, 0.9338], ["B", 0.1337, 0.453, 0.8428], ["Ba", 0.9892, 0.3765, 0.5556], ["O", 0.2782, 0.2733, 0.4042], ["B", 0.8103, 0.5059, 0.8094], ["Ba", 0.9243, 0.2314, 0.8543], ["O", 0.1425, 0.5827, 0.838], ["Ba", 0.5022, 0.261, 0.4241], ["Ba", 0.8523, 0.3897, 0.4522], ["O", 0.2155, 0.5237, 0.9606], ["O", 0.8214, 0.6112, 0.7879], ["O", 0.5826, 0.809, 0.4882], ["O", 0.6901, 0.5434, 0.5927], ["B", 0.843, 0.1682, 0.9496], ["Ba", 0.4544, 0.961, 0.7633], ["O", 0.9302, 0.2448, 0.967], ["Ba", 0.9969, 0.7518, 0.4261], ["Ba", 0.5414, 0.1099, 0.6543], ["O", 0.4737, 0.7645, 0.9575], ["O", 0.6738, 0.3357, 0.8674], ["Ba", 0.9265, 0.9043, 0.8994]]}, "structure_after_r2scan": {"lattice_angstrom": [[10.88, 0.0, 0.0], [0.0, 10.88, 0.0], [0.0, 0.0, 37.405]], "sites_fractional": [["Si", 0.0167, 0.0218, 0.366], ["Si", 0.2289, 0.2254, 0.3664], ["Si", 0.9777, 0.4782, 0.3626], ["Si", 0.2737, 0.768, 0.3636], ["Si", 0.4819, 0.9793, 0.3648], ["Si", 0.7735, 0.2628, 0.3639], ["Si", 0.5177, 0.5174, 0.3594], ["Si", 0.7286, 0.7293, 0.3627], ["Si", 0.1271, 0.3719, 0.329], ["Si", 0.3721, 0.122, 0.3291], ["Si", 0.1247, 0.8763, 0.3298], ["Si", 0.3746, 0.6268, 0.3254], ["Si", 0.6261, 0.3674, 0.3276], ["Si", 0.878, 0.1227, 0.3274], ["Si", 0.6249, 0.8761, 0.3275], ["Si", 0.8755, 0.6251, 0.3274], ["Si", 0.001, 0.2505, 0.291], ["Si", 0.2488, 0.9987, 0.2914], ["Si", 0.0017, 0.7513, 0.2918], ["Si", 0.248, 0.4982, 0.2912], ["Si", 0.4971, 0.2462, 0.2916], ["Si", 0.7505, 0.0002, 0.2912], ["Si", 0.5012, 0.752, 0.29], ["Si", 0.7493, 0.4984, 0.291], ["Si", 0.125, 0.125, 0.2545], ["Si", 0.375, 0.375, 0.2545], ["Si", 0.125, 0.625, 0.2545], ["Si", 0.375, 0.875, 0.2545], ["Si", 0.625, 0.125, 0.2545], ["Si", 0.875, 0.375, 0.2545], ["Si", 0.625, 0.625, 0.2545], ["Si", 0.875, 0.875, 0.2545], ["Si", 0.0, 0.0, 0.2181], ["Si", 0.25, 0.25, 0.2181], ["Si", 0.0, 0.5, 0.2181], ["Si", 0.25, 0.75, 0.2181], ["Si", 0.5, 0.0, 0.2181], ["Si", 0.75, 0.25, 0.2181], ["Si", 0.5, 0.5, 0.2181], ["Si", 0.75, 0.75, 0.2181], ["Si", 0.125, 0.375, 0.1818], ["Si", 0.375, 0.125, 0.1818], ["Si", 0.125, 0.875, 0.1818], ["Si", 0.375, 0.625, 0.1818], ["Si", 0.625, 0.375, 0.1818], ["Si", 0.875, 0.125, 0.1818], ["Si", 0.625, 0.875, 0.1818], ["Si", 0.875, 0.625, 0.1818], ["Si", 0.0, 0.25, 0.1454], ["Si", 0.25, 0.0, 0.1454], ["Si", 0.0, 0.75, 0.1454], ["Si", 0.25, 0.5, 0.1454], ["Si", 0.5, 0.25, 0.1454], ["Si", 0.75, 0.0, 0.1454], ["Si", 0.5, 0.75, 0.1454], ["Si", 0.75, 0.5, 0.1454], ["Si", 0.125, 0.125, 0.1091], ["Si", 0.375, 0.375, 0.1091], ["Si", 0.125, 0.625, 0.1091], ["Si", 0.375, 0.875, 0.1091], ["Si", 0.625, 0.125, 0.1091], ["Si", 0.875, 0.375, 0.1091], ["Si", 0.625, 0.625, 0.1091], ["Si", 0.875, 0.875, 0.1091], ["Si", 0.0057, 0.9942, 0.0749], ["Si", 0.2478, 0.251, 0.0721], ["Si", 0.0, 0.5014, 0.0717], ["Si", 0.2521, 0.7476, 0.0715], ["Si", 0.5003, 0.9997, 0.0711], ["Si", 0.7463, 0.2531, 0.0732], ["Si", 0.501, 0.4988, 0.0719], ["Si", 0.7463, 0.7561, 0.0722], ["Si", 0.1233, 0.3769, 0.0338], ["Si", 0.3717, 0.1237, 0.0357], ["Si", 0.1246, 0.8727, 0.036], ["Si", 0.3781, 0.6245, 0.0339], ["Si", 0.6233, 0.3715, 0.0344], ["Si", 0.8779, 0.1222, 0.0426], ["Si", 0.6274, 0.8821, 0.0319], ["Si", 0.8736, 0.6315, 0.0372], ["Si", 0.0112, 0.2184, 0.0041], ["Si", 0.2275, 0.0178, 1.0], ["Si", 0.9753, 0.7744, 0.0001], ["Si", 0.275, 0.4765, 0.9974], ["Si", 0.4778, 0.2599, 0.9979], ["Si", 0.7855, 0.9956, 0.0012], ["Si", 0.5287, 0.7265, 0.9976], ["Si", 0.736, 0.521, 0.0019], ["O", 0.0212, 0.7239, 0.9622], ["O", 0.412, 0.6804, 0.6517], ["Ba", 0.5838, 0.5841, 0.7573], ["Ba", 0.5461, 0.7994, 0.602], ["Ba", 0.3561, 0.0731, 0.5581], ["B", 0.4527, 0.6286, 0.6836], ["Ba", 0.025, 0.3092, 0.7566], ["O", 0.2691, 0.9743, 0.961], ["O", 0.2435, 0.9261, 0.7818], ["Ba", 0.6879, 0.596, 0.5148], ["Ba", 0.3812, 0.3543, 0.8383], ["B", 0.5267, 0.8137, 0.9246], ["O", 0.8996, 0.599, 0.4779], ["B", 0.892, 0.2733, 0.6245], ["O", 0.2329, 0.2914, 0.5635], ["O", 0.3837, 0.8673, 0.3751], ["O", 0.5566, 0.9256, 0.5395], ["Ba", 0.7349, 0.0995, 0.5602], ["B", 0.8418, 0.8194, 0.6175], ["O", 0.579, 0.2492, 0.5285], ["O", 0.4751, 0.7386, 0.7934], ["O", 0.5625, 0.5572, 0.6826], ["O", 0.0075, 0.6891, 0.7505], ["O", 0.6236, 0.0007, 0.8098], ["O", 0.7717, 0.9657, 0.8561], ["Ba", 0.1963, 0.2571, 0.6309], ["O", 0.7548, 0.9113, 0.6185], ["O", 0.1363, 0.3501, 0.8162], ["O", 0.0533, 0.674, 0.8882], ["O", 0.3789, 0.3713, 0.9867], ["O", 0.9247, 0.1821, 0.6003], ["O", 0.3917, 0.6382, 0.7158], ["Ba", 0.6085, 0.7584, 0.8479], ["O", 0.8833, 0.6254, 0.5619], ["B", 0.9265, 0.5966, 0.7526], ["B", 0.8073, 0.605, 0.5899], ["O", 0.122, 0.1261, 0.991], ["O", 0.0215, 0.0867, 0.7233], ["Ba", 0.2255, 0.8595, 0.6323], ["Ba", 0.5034, 0.48, 0.6157], ["O", 0.7925, 0.4708, 0.965], ["O", 0.2328, 0.7118, 0.4018], ["Ba", 0.9041, 0.0361, 0.6606], ["Ba", 0.265, 0.9553, 0.8503], ["O", 0.7962, 0.2794, 0.5153], ["B", 0.744, 0.0086, 0.8222], ["O", 0.6249, 0.6152, 0.9878], ["O", 0.957, 0.9725, 0.4027], ["O", 0.0734, 0.0431, 0.8851], ["Ba", 0.6534, 0.2258, 0.7798], ["Ba", 0.7435, 0.9864, 0.433], ["B", 0.6349, 0.8901, 0.5118], ["O", 0.069, 0.4639, 0.4898], ["O", 0.7902, 0.2542, 0.6466], ["O", 0.6464, 0.8366, 0.9201], ["O", 0.4182, 0.2992, 0.6476], ["Ba", 0.2432, 0.7528, 0.9371], ["O", 0.7923, 0.226, 0.9176], ["O", 0.0957, 0.6858, 0.4927], ["Ba", 0.0026, 0.4986, 0.9352], ["Ba", 0.4971, 0.711, 0.4281], ["Ba", 0.3503, 0.7491, 0.5166], ["O", 0.7148, 0.5243, 0.8273], ["O", 0.4408, 0.8343, 0.898], ["Ba", 0.2124, 0.1808, 0.9212], ["O", 0.5241, 0.2104, 0.9597], ["O", 0.7615, 0.7754, 0.4027], ["O", 0.8343, 0.0669, 0.802], ["Ba", 0.8061, 0.494, 0.6666], ["O", 0.9672, 0.3748, 0.6281], ["B", 0.0224, 0.5827, 0.4879], ["O", 0.908, 0.504, 0.7284], ["Ba", 0.2361, 0.4912, 0.4299], ["Ba", 0.0009, 0.8241, 0.5432], ["B", 0.6376, 0.4494, 0.8495], ["O", 0.9638, 0.8414, 0.618], ["O", 0.3756, 0.1564, 0.874], ["O", 0.848, 0.3763, 0.799], ["O", 0.4715, 0.605, 0.5564], ["O", 0.0167, 0.5248, 0.4021], ["O", 0.1202, 0.126, 0.3763], ["Ba", 0.0132, 0.912, 0.7776], ["Ba", 0.3885, 0.4137, 0.5226], ["O", 0.4188, 0.9895, 0.6171], ["Ba", 0.2492, 0.6781, 0.778], ["O", 0.2151, 0.8837, 0.5632], ["O", 0.1813, 0.2288, 0.707], ["O", 0.1148, 0.7672, 0.8331], ["O", 0.879, 0.8861, 0.9879], ["B", 0.1185, 0.1204, 0.7012], ["O", 0.0815, 0.3816, 0.8775], ["O", 0.4805, 0.3912, 0.7781], ["O", 0.5342, 0.0271, 0.4027], ["O", 0.1376, 0.0544, 0.6695], ["O", 0.7357, 0.217, 0.4039], ["O", 0.6425, 0.3806, 0.4801], ["O", 0.5533, 0.5166, 0.8685], ["O", 0.7762, 0.08, 0.964], ["B", 0.6723, 0.3016, 0.508], ["O", 0.7563, 0.9306, 0.5108], ["O", 0.5333, 0.1473, 0.723], ["O", 0.6238, 0.6213, 0.3703], ["O", 0.8725, 0.3738, 0.3731], ["O", 0.3943, 0.576, 0.474], ["O", 0.4636, 0.4806, 0.3982], ["O", 0.7933, 0.697, 0.6174], ["B", 0.0973, 0.6677, 0.8543], ["Ba", 0.5823, 0.077, 0.9004], ["Ba", 0.3906, 0.3379, 0.7161], ["Ba", 0.6073, 0.4075, 0.9291], ["B", 0.1131, 0.426, 0.8447], ["Ba", 0.001, 0.3762, 0.5539], ["O", 0.2848, 0.2738, 0.4036], ["B", 0.8098, 0.4915, 0.8034], ["Ba", 0.9182, 0.2065, 0.8571], ["O", 0.1381, 0.553, 0.8385], ["Ba", 0.5123, 0.2668, 0.4229], ["Ba", 0.8752, 0.3798, 0.4491], ["O", 0.2241, 0.5258, 0.9598], ["O", 0.8459, 0.5942, 0.7838], ["O", 0.5912, 0.8111, 0.4856], ["O", 0.7328, 0.5069, 0.5935], ["B", 0.8331, 0.185, 0.9491], ["Ba", 0.4541, 0.9443, 0.7592], ["O", 0.9369, 0.2399, 0.9653], ["Ba", 0.9998, 0.7484, 0.4238], ["Ba", 0.5585, 0.128, 0.6572], ["O", 0.4769, 0.7673, 0.9579], ["O", 0.6459, 0.3259, 0.8523], ["Ba", 0.9163, 0.8805, 0.9075]]}, "definitions": "The barrier for holes is the channel's valence edge less the insulator's, and that for electrons is the insulator's conduction edge less the channel's. By our own rule, the glass's valence edge passes over one filled level for every 20 anions, which in oxides usually puts it 0.2 to 0.7 eV under the highest, and with nitrogen can put it further. Its conduction edge passes over up to as many empty levels that are spread over fewer than ten atoms.", "run_times": ["r²SCAN and HSE06 on the channel's crystal in our DFT code (8 atoms): 26 s on 16 vCPUs (Intel Xeon).", "melt, quench and vibrations of the glass with PET-MAD, 6 runs (101 atoms): 914 to 1,956 s each on 4 vCPUs (AMD EPYC, Intel Xeon).", "r²SCAN relaxation of the glass in our DFT code, 6 runs (101 atoms): 551 to 1,514 s each on 16 vCPUs (Intel Xeon).", "levels of the glass in our DFT code, once with HSE06 and twice with dielectric-dependent PBE0, 6 runs (101 atoms): 337 to 526 s each on 16 vCPUs (Intel Xeon).", "melt and quench of the insulator on the channel with PET-MAD, 10 runs (218 atoms): 871 to 1,357 s each on 16 vCPUs (AMD EPYC).", "r²SCAN relaxation of the stack in our DFT code, 10 runs (218 atoms): 170 to 433 s each on 16 vCPUs (AMD EPYC, Intel Xeon)."]}